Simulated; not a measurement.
{"formula": "Ba2CrNbS6", "space_group": "C2/m", "property": "barrier to an ion's migration", "of": {"ion": "Ba", "charge": 2, "mechanism": "vacancy", "path": "the easiest"}, "method": {"name": "HSE06 in a supercell, on paths from nudged elastic bands in the learned potential PET-OMat", "program": "The DFT code, with UPET 0.3.1 and ASE 3.30 for the paths", "known_error": "In our tests on 21 barriers of charged defects in insulators, nearly all of them vacancies, HSE06 missed the measured one by 0.16 eV on average and was too low in 17, where r²SCAN missed by 0.13 eV; none of those tests was on a magnet."}, "notes": ["The barrier is the least energy, above the lowest form of one isolated vacancy, at which the hops that were found join into an endless path. The energy to make the vacancy, its binding to other defects, and zero-point motion are left out.", "The supercell has 120 atoms and repeats every 11.8 Å, with the crystal's lattice held. The vacancy is made by removing Ba²⁺, against a uniform background charge, so no polaron goes with it. The lattice is r²SCAN's, and HSE06's own could give another barrier. The potential has no notion of charge, so its own energies may be those of another charge.", "The potential's own figures and the size corrections come from structures that the learned potential PET-OMat relaxed and DFT didn't. The potential was trained on PBE, and has no notion of charge.", "Each energy has its own size correction, for the strain between the defect and its periodic copies, which the potential finds in a cell of 240 atoms. By a sum over point charges, the charge's interaction with its copies makes the barrier too high by about 0.4 eV divided by the static permittivity, which wasn't calculated.", "HSE06 samples the supercell's whole zone with a mesh of 2 k-points.", "PET-OMat takes no spins as input, and learned mostly from parallel ones.", "An element's sites are numbered in the order in which the structure lists them.", "The search follows a limited number of forms and hops, and can miss a lower path.", "Fixed settings of the search for hops, unless a run says otherwise: BFGS relaxes the defect's forms to 0.015 eV/Å or for 150 steps, whichever comes first. Each hop is first relaxed halfway along, in up to 5 of the roomiest ways past the atoms in between. Only hops that may bear on a barrier, and a few more, get a band, by one of those ways. Another way gets one only if its middle lies below that band's top, so a lower way can be missed. A band starts with 5 to 9 images between its ends, and has springs of 1 eV/Å² and the improved tangent. FIRE moves it to 0.3 eV/Å or for 25 steps, and then, with its top image climbing and looser limits for the others, to 0.04 eV/Å or for 80 steps. A band that passes a resting place is split there. A top image that hasn't settled is then moved on its own, by BFGS. A hop is given up if its ends relax to other places, if over 0.12 eV/Å is left on its top image, or if an atom jumps over 2.2 Å between images. In a larger cell BFGS relaxes each form and saddle to 0.01 eV/Å or for 110 steps, with a saddle kept from moving along its unstable mode, or along its band if none is found. It counts as lost there if its fastest atom's distance to one of its 4 nearest neighbours changes by over 0.3 Å. Any band still running 120 minutes into the search is stopped, and so is any relaxation at 180 minutes.", "Fixed settings of the denser bands in PET-OMat: up to 12 hops that still have no saddle, and may decide the easiest path or the barrier that was asked for, get such bands from two starts, and keep the lower. Those have 7 to 35 images between their ends, whatever number the run has set, and springs of 5 eV/Å². FIRE moves them whole for up to 250 steps, and only then do their top images climb, by BFGS. They are given up 220 minutes into the search, and in this potential the search's other two limits on time are 180 minutes longer than usual.", "Fixed settings of DFT's correction of a hop: it takes up to 10 quasi-Newton steps, which start from the potential's force constants and move no atom over 0.2 Å. They end once the next is predicted to change the energy by under 0.02 eV, or 0.06 after the last that is allowed, and that change is added. A saddle whose first forces reach 0.15 eV/Å (rms) is also tested by a step off it, if any step is left. HSE06 takes its own such steps after the semilocal functional's, from that one's geometry and force constants wherever it has settled the cell.", "The remaining notes are on the crystal's structure and ground state.", "r²SCAN can choose the wrong magnetic order, or give one to a crystal that really has none."], "caution": "The crystal's structure or ground state is in some doubt; see the notes after the results.", "values": {"barrier_eV": 1.39, "path_crosses_the_crystal": "in the ab plane", "hops_calculated_in_DFT": [{"between": "Ba1 and Ba1", "length_Å": 4.86, "direction": "along ⟨121⟩", "saddle_above_the_lowest_form_eV": 1.39}], "energy_above_the_lowest_form_eV": {"Ba1": 0.0, "Ba2": 0.19}, "neighbours_of_the_moving_ion": {"at_the_limiting_saddle": "6 S at 2.95 to 3.36 Å and 2 Nb at 3.68 Å", "nearest_other_atom_there": "Cr at 4.25 Å", "nearest_S_there_had_they_not_moved": "2.29 to 4.07 Å", "nearest_S_when_it_is_on_its_lattice_site": "9 at 3.21 to 3.43 Å"}, "size_correction_in_the_barrier_eV": -0.07, "by_the_learned_potential_alone": {"barrier_eV": 1.61, "energies_along_the_limiting_hop_without_size_correction_eV": [0.0, 0.17, 0.39, 0.82, 1.37, 1.68, 1.39, 0.86, 0.43, 0.19, 0.0], "limiting_hop_bows_by_Å": 0.1}}, "structure": {"cell": {"a": 11.84, "b": 6.819, "c": 12.382, "beta": 112.58}, "sites": [["Ba", "4i", 0.1276, 0, 0.3667], ["Ba", "4i", 0.2868, 0, 0.8772], ["Cr", "4i", 0.4266, 0, 0.2432], ["Nb", "2a", 0, 0, 0], ["Nb", "2d", 0, 0.5, 0.5], ["S", "4i", 0.222, 0, 0.1001], ["S", "4i", 0.3671, 0, 0.6106], ["S", "8j", 0.0147, 0.2516, 0.8652], ["S", "8j", 0.1226, 0.257, 0.6425]], "relaxed_in": "r²SCAN", "starting_structure": "a calculated one from the Alexandria database"}, "ground_state": {"method": "r²SCAN", "program": "dft", "energy_above_hull_meV_per_atom": 24, "magnetic_order": "antiferromagnetic"}, "notes_on_the_results": {"notes": ["As the potential relaxes it, without DFT, the vacancy is lowest at Ba1. It is 0.11 eV higher at Ba2.", "The path that was followed crosses the crystal along b. With other hops, which only the potential followed here and puts no higher than the limiting one, a path crosses the crystal in the ab plane.", "For comparison, r²SCAN by the DFT code puts the limiting saddle 1.81 eV above the same form of the vacancy, with the same correction for the cell's size, where HSE06 has 1.39.", "The supercell's net moment is 0.0 μB with the vacancy at rest, and 0.0 at the saddle. Each was started from one pattern of spins, and other states of the spins or orbitals, which weren't searched, could shift the barrier.", "On the vacancy as r²SCAN had relaxed it, HSE06 found forces of 0.17 eV/Å (rms), and took 1 step, which moved atoms by up to 0.05 Å. On the saddle as r²SCAN had relaxed it, HSE06 found forces of 0.17 eV/Å (rms), and took 1 step, which moved atoms by up to 0.06 Å.", "Of 13 candidate hops, the potential has a finished band for 6. With no correction for the cell's size, it has the limiting hop's top at 1.68 eV. The lowest hops that this calculation left to the potential are one from Ba1 to Ba1, of 5.26 Å along [1 0 −1], with its top at 1.58 eV; one from Ba1 to Ba2, of 4.67 Å in the ac plane, at 1.84 eV; one from Ba1 to Ba2, of 4.91 Å, at 1.97 eV. Those with no finished band include one from Ba1 to Ba2, of 5.86 Å in the ac plane, whose roughly relaxed middle lies at 3.50 eV.", "HSE06's barrier was sought only for the easiest path. In the semilocal functional, the easiest path takes 1.81 eV, and joining hops into one network in all three directions takes 2.61 eV, by a calculation that rests partly on structures which only the potential relaxed.", "In the supercell the potential has 1.68 eV for the saddle that limits its own easiest path, and on the same structures, with no atom moved, a second potential, MACE-MPA-0, has 1.26 eV.", "The remaining notes are on the crystal's structure and ground state.", "The crystal's relaxation began in space group R-3m with 20 atoms in the primitive cell, and didn't keep that symmetry.", "Without a U, the gap in r²SCAN of a compound with moments on an open d shell can be several times too narrow."]}, "run_times": {"this_property": ["PBEsol+U single point (40 atoms, 6 k-points, spin-polarised): 39 s on 4 vCPUs (Intel Xeon).", "HSE06 single point, 2 runs (40 atoms, 4 k-points, spin-polarised): 30 s to 1.7 min each on 16 vCPUs.", "HSE06 single point, 7 runs (119 atoms, 2 k-points, spin-polarised, charged cell): 2.6 to 11 min each on 32 vCPUs, summing to 43 min.", "r²SCAN single point (40 atoms, 4 k-points, spin-polarised): 41 s on 4 vCPUs (Intel Xeon).", "r²SCAN single point, 6 runs (119 atoms, 2 k-points, spin-polarised, charged cell): 35 s to 2.4 min each on 16 vCPUs, summing to 5.7 min.", "The learned potential PET-OMat, relaxations and nudged elastic bands for a vacancy's hops, then single points of the smaller cell in MACE-MPA-0 (119 atoms, at least 6 paths, minima and saddles relaxed again with 239 atoms): 7.1 min on 16 vCPUs (AMD EPYC).", "The learned potential PET-OMat, finite-difference Hessian to precondition DFT's steps, 3 runs (119 atoms): 2.0 to 2.1 min each on 4 vCPUs (AMD EPYC), summing to 6.1 min.", "Together these used 27 vCPU-hours."]}}